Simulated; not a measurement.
{"material": "amorphous Hf₆₉Sr₃₁ oxide", "nominal_atomic_percent": {"Hf": 25.65, "O": 62.83, "Sr": 11.52}, "how_its_cells_were_made": "The learned potential PET-MAD-S 1.6 cooled 6 melts of about 101 atoms (starting temperature 4400 to 4500 K) at 97 to 99 K/ps, with its pressure corrected to DFT's, to 45% of their starting temperature, and then to 300 K in a few ps. VASP, in r²SCAN+rVV10 without spin, then relaxed each glass's atoms and volume at 0 K. Springs kept the hot anions from pairing. So fast a quench leaves more disorder than a real glass has, and the composition may really crystallise or unmix.", "cell": "Number 6 of 6. One cell's values scatter about the glass's.", "atoms_in_the_cell": {"Hf": 26, "O": 64, "Sr": 12}, "structure": {"method": "A learned potential's quench, last relaxed in r²SCAN+rVV10 by our DFT code.", "cubic_cell_side_angstrom": 11.302, "positions_angstrom": {"Hf": [[10.93, 3.93, 6.67], [8.41, 10.15, 5.94], [5.16, 8.12, 6.24], [2.31, 2.37, 8.11], [7.6, 10.79, 10.1], [4.08, 5.65, 4.08], [9.99, 2.78, 3.04], [5.63, 4.45, 7.04], [4.15, 2.95, 1.25], [0.53, 6.04, 3.5], [3.41, 7.71, 8.91], [2.46, 5.55, 6.69], [10.51, 8.74, 3.46], [0.53, 0.5, 5.5], [10.09, 0.91, 8.37], [6.75, 7.15, 9.52], [9.81, 8.85, 8.73], [10.05, 11.23, 0.46], [5.18, 1.31, 8.25], [4.12, 9.02, 2.98], [1.61, 10.9, 9.39], [3.99, 4.83, 9.92], [9.38, 5.6, 1.11], [3.54, 10.87, 6.26], [8.16, 2.32, 5.95], [0.39, 5.92, 9.29]], "O": [[10.48, 7.06, 4.65], [3.86, 4.3, 5.74], [3.25, 0.84, 9.29], [6.6, 2.52, 7.51], [10.44, 5.55, 7.7], [11.09, 10.46, 8.66], [7.98, 6.34, 2.41], [9.3, 9.63, 10.56], [6.59, 9.11, 10.49], [2.7, 9.28, 9.96], [0.77, 11.09, 11.18], [0.91, 5.02, 5.43], [2.93, 9.75, 1.64], [0.99, 2.34, 6.5], [3.64, 1.59, 6.75], [10.71, 5.03, 10.79], [9.45, 2.75, 7.64], [8.47, 10.69, 8.21], [7.9, 6.37, 11.07], [1.48, 4.28, 8.14], [5.25, 10.91, 7.34], [9.75, 3.68, 5.11], [8.01, 11.14, 0.84], [11.15, 7.76, 9.72], [5.4, 4.12, 11.23], [9.91, 0.57, 6.28], [1.67, 11.01, 7.12], [4.27, 3.32, 8.47], [9.92, 8.9, 6.69], [10.92, 4.5, 2.46], [0.17, 1.77, 3.99], [2.92, 3.43, 10.84], [0.64, 1.62, 9.09], [10.58, 9.8, 1.75], [4.87, 4.2, 2.78], [8.23, 2.19, 3.8], [2.31, 6.18, 10.17], [1.28, 7.92, 3.29], [7.15, 4.08, 5.73], [5.1, 1.32, 1.49], [10.61, 7.06, 1.91], [0.18, 10.14, 4.48], [5.38, 7.97, 8.2], [4.56, 7.12, 2.86], [9.19, 1.12, 10.14], [6.56, 5.24, 8.62], [4.49, 9.61, 4.86], [3.36, 8.96, 7.14], [8.3, 7.59, 8.42], [7.03, 8.73, 6.03], [10.54, 1.53, 1.54], [5.7, 6.23, 5.65], [1.68, 7.02, 7.84], [7.34, 0.52, 5.56], [4.01, 5.78, 7.99], [2.41, 2.35, 1.98], [3.16, 6.96, 5.41], [6.18, 0.9, 9.95], [8.66, 3.75, 1.45], [8.73, 9.61, 3.97], [4.79, 6.77, 10.39], [2.37, 5.2, 3.27], [2.48, 0.32, 4.65], [5.72, 9.58, 2.09]], "Sr": [[4.57, 10.64, 0.07], [7.21, 4.34, 3.41], [0.71, 3.06, 0.25], [1.08, 8.48, 6.05], [6.85, 0.31, 2.99], [7.96, 8.68, 1.37], [1.4, 0.17, 2.38], [8.58, 6.65, 6.17], [2.44, 2.82, 4.35], [7.59, 3.33, 10.18], [1.13, 8.33, 0.6], [5.84, 6.12, 1.16]]}}, "density": {"method": "The volume that VASP's r²SCAN+rVV10 gave after the learned potential's quench.", "known_error": "It was 4% from the measured density (root mean square) in 45 oxide glasses and dense films.", "g_per_cm3": 7.72}, "thermal_conductivity": {"method": "Calculated by the harmonic theory of Allen and Feldman, in r²SCAN+rVV10 without spin, by our plane-wave PAW DFT code. That relaxed the cell's atoms again at its volume, to 0.003 eV/Å, and found its force constants by perturbation theory, at 500 eV and Γ. They were interpolated to 4×4×4 wavevectors, with the long-ranged forces of the Born charges. A mode's diffusivity sums its couplings to the others by the heat flux, and we gave that sum's delta function a Gaussian's standard deviation of 0.99 meV, which is four spacings of the lower half of the modes. The modes have Bose–Einstein statistics, and the structure is frozen at every temperature. Anharmonicity, the long free paths of sound waves, any electrons' heat and a film's interfaces are left out.", "known_error": "It usually reads low, and it failed its check on films. For about 55 bulk oxide glasses at room temperature, it gave a median 0.8 of the measured value, and 0.65 to 1.1 for eight in ten. About a quarter of those were measured as diffusivities, which we multiplied by our own heat capacities. For 19 oxide and nitride films the median was 0.8 too, but that range was 0.5 to 1.6, and it predicted the changes between one laboratory's films no better than assuming none. In–Zn and In–Ga–Zn oxides read 0.45 to 0.75, and no oxide of Hf or Zr could be checked. Other temperatures are nearly unchecked, and the cold values can be much lower still, as Si₃N₄'s was at 100 K.", "at_300_k_w_per_m_k": 0.701, "along_x_y_and_z_at_300_k_w_per_m_k": [0.694, 0.723, 0.687], "by_temperature_w_per_m_k": {"100 K": 0.38, "150 K": 0.505, "200 K": 0.595, "250 K": 0.658, "300 K": 0.701, "400 K": 0.755, "500 K": 0.784, "600 K": 0.801}}, "dielectric_response": {"method": "Perturbation theory in r²SCAN+rVV10 by our DFT code, on a shifted 2×2×2 mesh, with the ions' part from the harmonic modes at Γ. One soft mode can dominate that part in a cell.", "known_error": "These weren't themselves checked against measurements. In 356 oxide cells both constants were a median 2% above those of a method in VASP, whose static constant erred by about 25% against measured oxides. That one was 1.6 to 1.8 times too high for five of nine films with much La or Zr, and only 0.4 to 0.6 of the four highest measured constants, those of Nb₂O₅, SrTa₂O₆, LaLuO₃ and a bismuth borate.", "electronic_dielectric_constant": 3.85, "static_dielectric_constant": 17.3, "mean_born_charges_e": {"Hf": 4.71, "O": -2.4, "Sr": 2.57}}, "run_times": ["r²SCAN+rVV10 relaxation, perturbation theory with a field and Allen–Feldman sums in our DFT code (102 atoms): 1,811 s on 16 vCPUs (Intel Xeon)."]}